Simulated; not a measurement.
{"formula": "Ca3Ag3SbAs2", "space_group": "P-62m", "property": "band gap", "method": {"name": "HSE06, without phonons or spin–orbit coupling, but for the values that name the coupling", "program": "dft", "known_error": "In our tests HSE06 closed several narrow gaps, of up to 0.3 eV, and an optical one of 0.75 eV. A zero can also be false where the real crystal has a lower symmetry."}, "notes": ["The change that spin–orbit coupling makes to the gap is from HSE06 made self-consistent with it.", "A gap that the coupling opens usually lies between inverted bands.", "The remaining notes are on the crystal's structure and ground state.", "The ground state's two gaps alone don't show whether spin–orbit coupling has inverted the bands."], "caution": "The crystal's structure or ground state is in some doubt; see the notes after the results.", "structure": {"cell": {"a": 7.314, "c": 4.36}, "sites": [["Ca", "3f", 0.429, 0, 0], ["Ag", "3g", 0.7426, 0, 0.5], ["Sb", "1a", 0, 0, 0], ["As", "2d", "1/3", "2/3", 0.5]], "relaxed_in": "r²SCAN", "starting_structure": "a calculated one from the Open Quantum Materials Database"}, "values": {"band_gap_eV": 0.0, "band_gap_with_spin_orbit_eV": 0.06}, "ground_state": {"method": "r²SCAN", "program": "dft", "energy_above_hull_meV_per_atom": 0, "band_gap_eV": 0.0, "band_gap_with_spin_orbit_eV": 0.09, "magnetic_order": "none"}, "notes_on_the_results": {"notes": ["The bands touch, cross or nearly do, so any gap is under 0.05 eV.", "The band edges aren't followed once the gap has closed, so how far the bands overlap or have crossed is unknown.", "The remaining notes are on the crystal's structure and ground state.", "The ground state's bands, in r²SCAN, touch or overlap only slightly, and that functional can close a real gap."]}, "run_times": {"this_property": ["HSE06 single point with band energies, 3 runs (9 atoms, 96 k-points): from 82 s (bands at 2 k-points) to 2.1 min (bands at 3 k-points) on 16 vCPUs (Intel Xeon), summing to 5.2 min.", "HSE06+SOC single point with band energies, 4 runs (9 atoms, 96 k-points): from 7.1 min (bands at 2 k-points) to 11 min (bands at 9 k-points) on 32 vCPUs (Intel Xeon), summing to 38 min.", "Together these used 21 vCPU-hours."]}}